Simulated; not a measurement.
{"title": "The residual resistivity of amorphous Ti54Al36O10", "composition, at.%": {"Ti": 54.3, "Al": 35.7, "O": 10.0}, "series": ["The residual resistivity of amorphous Ti–Al–O with Ti:Al about 3:2", "The residual resistivity of amorphous Ti–Al–O with about 10 at.% O"], "method": "The Kubo–Greenwood formula, summed by our own script on the levels and velocities of plane-wave PAW DFT in VASP 6.6.1, in r²SCAN, PBEsol and LDA, all on structures that PBEsol relaxed at 520 eV on 2×2×2 k-points. Each method has one self-consistent run on each cell, on 8 other inequivalent k-points, at 400 eV, with a Gaussian smearing of 0.1 eV and the PBE PAW datasets O, Al and Ti_pv. The runs have no spin, and no moments were tried. A periodic cell conducts perfectly by itself, so each one's conductivity, as a mean over directions, was summed with an added scattering rate η of 0.1 to 0.5 eV (a Lorentzian's half width), and fitted to 1/(ρ + aη) + cη. The result is the cells' mean ρ, and the extrapolation is our own. The atoms are at rest, so it leaves out phonons, as well as grain boundaries, surfaces, spin–orbit coupling and localisation beyond the cell.", "structures found by": "Three glasses of 140 atoms in a cube were quenched on the learned potential PET-MAD-XS, which has no spin, with every mass set to 40 u. Each random packing was held at 3200 K for 4 ps, cooled to 960 K at a fixed volume, in 20 ps, and then further at zero pressure. The learned potential PET-MAD relaxed its atoms, and PBEsol then relaxed those and its volume. That is a far faster quench than any real one, and a deposited film may be less dense, differently ordered, partly crystalline or of several phases.", "our tests": "We haven't tested the size of the glass's cell, or the speed of its quench.", "lab check": "This method missed its lab check on glasses. r²SCAN (or PBEsol, for one with moments) was off by a factor of 1.5 on average, where our limit for passing is 1.35, against the measured resistivities of 14 amorphous alloys of transition metals with Si, Al or N. It was too low for 12 of them, and sevenfold too low for the richest in Si. It also put two of Ti with Si in the wrong order, among three pairs that differ only in composition. All were of two elements, only one had N, and none had Cu, Ru, Rh, Ir, B, C, O or two transition metals.", "results": {"r²SCAN": {"the residual resistivity, in µΩ·cm": 214, "the same from each cell alone, µΩ·cm": [202, 223, 216], "the same from η of 0.2 to 0.6 eV, µΩ·cm": 212, "states at the Fermi level, per eV and atom": 0.76}, "PBEsol": {"the residual resistivity, in µΩ·cm": 201, "the same from each cell alone, µΩ·cm": [192, 208, 203], "the same from η of 0.2 to 0.6 eV, µΩ·cm": 200, "states at the Fermi level, per eV and atom": 0.86}, "LDA": {"the residual resistivity, in µΩ·cm": 198, "the same from each cell alone, µΩ·cm": [189, 204, 200], "the same from η of 0.2 to 0.6 eV, µΩ·cm": 197, "states at the Fermi level, per eV and atom": 0.87}}, "the methods' range, as % of their mean": 8, "each element's rough share of the states at the Fermi level within the atoms' spheres, in r²SCAN, %": {"Ti": 96, "Al": 3, "O": 1}, "the relaxed cells, in PBEsol": {"density, g/cm³": 4.0, "shortest and typical distance from an atom of the first element to the nearest of the second, Å": {"O–O": [2.4, 2.74], "O–Al": [1.99, 3.07], "O–Ti": [1.9, 1.98], "Al–Al": [2.46, 2.62], "Al–Ti": [2.5, 2.67], "Ti–Ti": [2.29, 2.72]}}, "the first cell": {"vectors, Å": [[12.934, 0.0, 0.0], [0.0, 12.934, 0.0], [0.0, 0.0, 12.934]], "atoms, Å": [["O", 0.87, 4.11, 4.96], ["O", 6.65, 10.38, 10.79], ["O", 6.74, 5.1, 8.86], ["O", 9.11, 5.92, 9.86], ["O", 5.32, 7.92, 0.42], ["O", 5.4, 6.87, 9.83], ["O", 3.21, 5.79, 10.28], ["O", 10.41, 0.18, 11.27], ["O", 5.15, 3.29, 6.31], ["O", 8.84, 5.97, 3.59], ["O", 10.09, 8.05, 3.28], ["O", 2.93, 6.75, 12.62], ["O", 10.45, 10.45, 10.57], ["O", 2.28, 11.49, 6.83], ["Al", 12.15, 7.99, 6.9], ["Al", 11.92, 10.28, 0.77], ["Al", 1.89, 8.1, 6.89], ["Al", 8.68, 12.59, 1.56], ["Al", 11.64, 2.64, 2.09], ["Al", 6.49, 4.87, 2.1], ["Al", 3.35, 0.19, 9.32], ["Al", 3.42, 2.54, 10.67], ["Al", 9.56, 2.56, 8.26], ["Al", 3.46, 9.46, 10.83], ["Al", 8.07, 11.45, 8.25], ["Al", 8.39, 4.71, 0.07], ["Al", 3.04, 1.44, 4.52], ["Al", 2.91, 5.44, 6.83], ["Al", 3.56, 10.42, 1.07], ["Al", 3.97, 4.01, 1.62], ["Al", 0.95, 9.43, 12.1], ["Al", 11.05, 9.59, 5.14], ["Al", 12.76, 1.52, 0.07], ["Al", 5.83, 9.4, 4.8], ["Al", 7.69, 2.48, 11.72], ["Al", 6.98, 7.61, 6.54], ["Al", 12.84, 12.3, 8.57], ["Al", 1.7, 11.32, 10.41], ["Al", 0.47, 6.3, 8.4], ["Al", 2.11, 11.52, 3.41], ["Al", 5.37, 1.43, 0.13], ["Al", 3.43, 0.04, 1.69], ["Al", 12.01, 0.76, 4.32], ["Al", 7.8, 10.16, 0.77], ["Al", 3.23, 6.16, 4.31], ["Al", 5.69, 6.83, 3.84], ["Al", 11.41, 11.96, 6.19], ["Al", 7.41, 10.73, 3.37], ["Al", 1.36, 0.73, 11.17], ["Al", 1.4, 6.8, 2.81], ["Al", 0.9, 3.89, 0.91], ["Al", 7.16, 0.39, 3.6], ["Al", 12.28, 5.89, 10.92], ["Al", 7.3, 2.99, 3.95], ["Al", 1.29, 9.37, 1.81], ["Al", 5.69, 1.15, 10.41], ["Al", 8.34, 8.75, 8.43], ["Al", 10.3, 12.9, 8.29], ["Al", 9.63, 3.46, 5.67], ["Al", 11.58, 7.02, 0.29], ["Al", 9.57, 7.53, 6.52], ["Al", 6.53, 0.73, 7.95], ["Al", 9.76, 8.78, 0.16], ["Al", 0.93, 8.92, 4.51], ["Ti", 11.36, 12.8, 1.78], ["Ti", 4.65, 7.09, 11.66], ["Ti", 3.11, 10.19, 8.23], ["Ti", 9.59, 6.68, 11.62], ["Ti", 11.86, 1.76, 6.87], ["Ti", 1.11, 6.6, 0.3], ["Ti", 10.62, 7.03, 9.03], ["Ti", 12.0, 3.59, 4.57], ["Ti", 8.81, 0.64, 6.08], ["Ti", 1.16, 0.08, 6.02], ["Ti", 10.79, 10.09, 8.57], ["Ti", 9.6, 1.63, 3.52], ["Ti", 7.16, 6.1, 10.52], ["Ti", 3.32, 10.28, 5.57], ["Ti", 7.71, 5.45, 5.12], ["Ti", 0.67, 3.41, 11.14], ["Ti", 5.64, 9.71, 12.33], ["Ti", 1.96, 3.93, 3.4], ["Ti", 3.94, 12.32, 11.93], ["Ti", 6.6, 11.91, 5.9], ["Ti", 9.9, 9.98, 2.58], ["Ti", 9.86, 4.09, 10.43], ["Ti", 5.62, 4.18, 12.37], ["Ti", 5.51, 11.5, 9.55], ["Ti", 8.48, 10.12, 5.91], ["Ti", 11.96, 8.11, 2.72], ["Ti", 12.44, 11.08, 3.41], ["Ti", 5.85, 11.92, 1.34], ["Ti", 4.91, 4.84, 9.82], ["Ti", 4.76, 11.93, 3.91], ["Ti", 2.63, 2.05, 0.28], ["Ti", 1.82, 7.19, 10.75], ["Ti", 8.26, 8.02, 3.99], ["Ti", 12.06, 5.34, 2.34], ["Ti", 4.03, 6.7, 1.47], ["Ti", 7.06, 3.19, 9.24], ["Ti", 5.51, 1.45, 5.46], ["Ti", 1.1, 1.18, 2.55], ["Ti", 4.87, 4.08, 4.5], ["Ti", 1.22, 1.84, 8.69], ["Ti", 9.5, 6.7, 1.82], ["Ti", 11.48, 8.75, 11.03], ["Ti", 7.63, 2.24, 1.43], ["Ti", 5.95, 8.76, 9.74], ["Ti", 9.82, 11.49, 12.33], ["Ti", 11.53, 1.51, 10.21], ["Ti", 0.52, 9.2, 9.19], ["Ti", 12.06, 11.62, 11.15], ["Ti", 7.09, 12.15, 11.91], ["Ti", 11.14, 4.2, 12.84], ["Ti", 5.82, 8.9, 2.08], ["Ti", 11.23, 5.33, 6.91], ["Ti", 7.23, 7.3, 0.08], ["Ti", 0.6, 10.4, 6.76], ["Ti", 2.23, 4.39, 9.14], ["Ti", 5.69, 5.07, 7.17], ["Ti", 9.48, 4.2, 2.75], ["Ti", 5.02, 1.89, 2.75], ["Ti", 2.98, 4.79, 12.05], ["Ti", 9.98, 1.48, 12.82], ["Ti", 9.69, 12.01, 4.12], ["Ti", 0.5, 6.03, 5.21], ["Ti", 10.68, 6.24, 4.42], ["Ti", 8.64, 0.54, 10.21], ["Ti", 8.57, 5.25, 7.96], ["Ti", 12.24, 3.78, 8.79], ["Ti", 3.58, 8.72, 3.42], ["Ti", 8.55, 9.69, 10.84], ["Ti", 3.63, 7.22, 8.82], ["Ti", 4.39, 7.63, 6.25], ["Ti", 3.98, 12.63, 6.8], ["Ti", 4.3, 2.49, 7.94], ["Ti", 1.15, 12.03, 0.57], ["Ti", 7.18, 3.01, 6.59], ["Ti", 1.43, 3.01, 6.4], ["Ti", 5.66, 9.92, 7.36]]}, "run_times": ["melting and quenching, on the learned potential PET-MAD-XS, 3 runs (140 atoms): 700 to 742 s each on 4 vCPUs (Intel Xeon).", "relaxations with the learned potential PET-MAD, and not DFT, 3 runs (140 atoms): 35 to 69 s each on 4 vCPUs (Intel Xeon).", "PBEsol relaxation, in VASP, 5 runs (140 atoms): 459 to 6,175 s each on 32 vCPUs (AMD EPYC).", "r²SCAN single point with optical matrix elements, in VASP, 3 runs (140 atoms): 1,589 to 2,016 s each on 32 vCPUs (AMD EPYC, Intel Xeon).", "PBEsol single point with optical matrix elements, in VASP, 3 runs (140 atoms): 846 to 1,468 s each on 32 vCPUs (AMD EPYC).", "LDA single point with optical matrix elements, in VASP, 3 runs (140 atoms): 1,245 to 1,580 s each on 32 vCPUs (AMD EPYC, Intel Xeon)."]}